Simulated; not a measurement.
{"formula": "HgGa2SnCl8", "space_group": "R-3m", "property": "orbital make-up of the electronic states", "method": {"name": "r²SCAN+rVV10, with Löwdin's projections of the states", "program": "our DFT code", "known_error": "In our tests on 61 crystals, our DFT code and VASP agreed within 0.05 eV on a centre and 1 point on a share nine times in ten, but another choice of orbitals often changes a share by 10 to 60% of itself, and typically moves a centre by 0.1 eV, or by 0.3 for an early metal's d and 0.7 for a metal's p."}, "notes": ["Our DFT code projects the states on free atoms' orbitals, made orthogonal by Löwdin's method, and our own script averages over energy, so counts and shares are approximate.", "A shell's centre is the mean energy of the middle 80% of its filled states, over all its element's atoms, and its marks are the means around their 10% and 90% points. Its count includes its share of the bonds, so a formally empty shell has one too.", "Energies are from the valence-band top, and states are counted down to −17 eV. A shell may have gaps between its marks, so its centre is a mean and needn't be a level. Weight in a distant band can pull a mark far out, and the centre too.", "The shares of the highest filled and the lowest empty state are means over any states that are degenerate with them. Those within 0.3 eV can differ, since a flatter band nearby can outweigh that state.", "These states are calculated without spin–orbit coupling, which would split Hg 5d and Sn 5p.", "The remaining notes are on the crystal's structure and ground state.", "The gap of a halide in r²SCAN+rVV10 is typically 25 to 35% too narrow, by our tests."], "caution": "Some of these results are doubtful; see the notes after them.", "structure": {"cell": {"a": 6.934, "c": 24.441}, "sites": [["Hg", "3a", 0, 0, 0], ["Ga", "6c", 0, 0, 0.2247], ["Sn", "3b", 0, 0, 0.5], ["Cl", "6c", 0, 0, 0.1368], ["Cl", "18h", 0.1623, 0.8377, 0.4106]], "relaxed_in": "r²SCAN+rVV10", "starting_structure": "a calculated one from the Alexandria database"}, "values": {"filled_shells": {"Hg 5d": {"electrons_per_atom": 10.0, "centre_eV": -3.67, "lower_mark_eV": -3.8, "upper_mark_eV": -3.5}, "Ga 4s": {"electrons_per_atom": 0.9, "centre_eV": -9.45, "lower_mark_eV": -16.3, "upper_mark_eV": -6.3}, "Ga 4p": {"electrons_per_atom": 1.5, "centre_eV": null, "lower_mark_eV": null, "upper_mark_eV": -3.6}, "Sn 5s": {"electrons_per_atom": 2.0, "centre_eV": -5.62, "lower_mark_eV": -7.6, "upper_mark_eV": -1.4}, "Sn 5p": {"electrons_per_atom": 1.2, "centre_eV": null, "lower_mark_eV": null, "upper_mark_eV": -3.2}, "Cl 3p": {"electrons_per_atom": 5.4, "centre_eV": -3.16, "lower_mark_eV": -5.4, "upper_mark_eV": -2.0}}, "shares_within_0.3_eV_of_the_valence_band_top_percent": {"Cl 3p": 9, "Ga 4p": 1, "Ga 4s": 1, "the rest": 90}, "shares_within_0.3_eV_of_the_conduction_band_bottom_percent": {"Sn 5p": 76, "Cl 3p": 13, "Ga 4s": 2, "Ga 4p": 2, "the rest": 7}, "shares_of_the_highest_filled_state_percent": {"Cl 3p": 9, "Ga 4p": 1, "Ga 4s": 1, "the rest": 89}, "shares_of_the_lowest_empty_state_percent": {"Sn 5p": 36, "Ga 4s": 23, "Cl 3p": 12, "Ga 4p": 9, "the rest": 21}}, "ground_state": {"method": "r²SCAN+rVV10", "program": "our DFT code", "energy_above_hull_meV_per_atom": 50, "magnetic_order": "none"}, "notes_on_the_results": {"notes": ["Part of Ga 4p lies far down, among the s bands, which pull its lower mark down to −16.3 eV, and can pull its centre too, which comes out at −8.54 eV, so neither is given as a value.", "Part of Sn 5p lies far down, among the s bands, which pull its lower mark down to −15.4 eV, and can pull its centre too, which comes out at −5.17 eV, so neither is given as a value.", "The rest of the states lies in shells that aren't named, such as most elements' outer s, or in no orbital, as between the atoms. At the valence-band top it is so large that the named shells are a poor description. Most metals' empty p shells aren't projected on, so their neighbours' counts and shares take in part of that weight.", "The remaining notes are on the crystal's structure and ground state.", "The crystal's relaxation began in space group C2/m with 12 atoms in the primitive cell, and ended within 0.03 Å of the higher symmetry of space group R-3m.", "The crystal's strongest bonds, judged by their lengths, formed layers before its relaxation, and now form a three-dimensional network."]}, "run_times": {"this_property": ["Our DFT code, r²SCAN+rVV10 single point with density of states (12 atoms, 75 k-points, 847-point k-mesh for the density of states): 65 s on 16 vCPUs (Intel Xeon)."]}}